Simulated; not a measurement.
{"formula": "CeH2CP2O6", "space_group": "C2/m", "property": "Bader charges", "method": {"name": "r²SCAN+U (U = 1 eV on Ce), with Bader's analysis of the density", "program": "our DFT code", "known_error": "In our tests on over 100 crystals, our DFT code's and VASP's mean charges of an element differed by 0.01 e in the median, and by about 0.3 e at most, in perchlorates, where our DFT code's match a calculation with all the electrons."}, "notes": ["Sites are numbered by element in the order of the structure's list, and are given only where an element's atoms differ by 0.05 e or more.", "A Bader charge is not an oxidation state: in a salt it's usually smaller, and in an alloy it also counts how the atoms share the space.", "Our own script averages the atoms' charges, and gives any maximum of the density on a bond between two like atoms of a non-metal or metalloid to those atoms.", "The remaining notes are on the crystal's structure and ground state.", "In our tests on UO₂, CeO₂ and CeF₃, the gap in r²SCAN+U was about 1 to 3 eV too narrow (against the measured gaps in Chen and Kaltsoyannis, J. Phys. Chem. C 126, 11426, 2022; Lukens et al., Chemical Science, 2023; and Itoh et al., Journal of Luminescence, 2009)."], "values": {"mean_charges_e": {"Ce": 2.57, "H": 0.12, "C": -1.39, "P": 3.67, "O": -1.46}, "charges_of_unlike_sites_e": {"O1": -1.42, "O2": -1.48, "O3": -1.48}, "mean_basin_volumes_Å3": {"Ce": 15.2, "H": 5.7, "C": 12.9, "P": 3.5, "O": 15.7}}, "structure": {"cell": {"a": 8.391, "b": 13.757, "c": 5.347, "beta": 113.01}, "sites": [["Ce", "4g", 0, 0.233, 0], ["H", "4i", 0.0916, 0, 0.7566], ["H", "4i", 0.3102, 0, 0.982], ["C", "4i", 0.2244, 0, 0.7662], ["P", "8j", 0.2471, 0.3849, 0.369], ["O", "8j", 0.055, 0.362, 0.2903], ["O", "8j", 0.1449, 0.1192, 0.3266], ["O", "8j", 0.1966, 0.1925, 0.7909]], "relaxed_in": "r²SCAN+U (U = 1 eV on Ce)", "starting_structure": "a calculated one from the Materials Project"}, "ground_state": {"method": "r²SCAN+U", "program": "our DFT code", "energy_above_hull_meV_per_atom": 124, "magnetic_order": "none"}, "run_times": {"this_property": ["Our DFT code, r²SCAN+U single point with Bader charges (24 atoms, 175 k-points): 21 s on 16 vCPUs (AMD EPYC)."]}}